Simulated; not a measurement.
{"formula": "TiNiPd", "space_group": "C2/m", "property": "orbital make-up of the electronic states", "method": {"name": "r²SCAN, with Löwdin's projections of the states", "program": "our DFT code", "known_error": "In our tests on 61 crystals, our DFT code and VASP agreed within 0.05 eV on a centre and 1 point on a share nine times in ten, but another choice of orbitals often changes a share by 10 to 60% of itself, and typically moves a centre by 0.1 eV, or by 0.3 for an early metal's d and 0.7 for a metal's p."}, "notes": ["Our DFT code projects the states on free atoms' orbitals, made orthogonal by Löwdin's method, and our own script averages over energy, so counts and shares are approximate.", "A shell's centre is the mean energy of the middle 80% of its filled states, over all its element's atoms, and its marks are the means around their 10% and 90% points. Its count includes its share of the bonds, so a formally empty shell has one too.", "Energies are from the Fermi level, and states are counted down to −12 eV, or −17 for Ti 3d. A shell may have gaps between its marks, so its centre is a mean and needn't be a level. Weight in a distant band can pull a mark far out, and the centre too.", "Densities of states are of both spins, and are converged to about 5%, except beside narrow peaks and in dips. Those at the Fermi level are averaged over about 0.1 eV, so beside a steep edge they take in its tail.", "The rest of the states lies in shells that aren't named, such as most elements' outer s, or in no orbital, as between the atoms. Most metals' empty p shells aren't projected on, so their neighbours' counts and shares take in part of that weight."], "structure": {"cell": {"a": 8.898, "b": 2.997, "c": 6.615, "beta": 111.48}, "sites": [["Ti", "4i", 0.0097, 0, 0.2376], ["Ni", "4i", 0.348, 0, 0.9516], ["Pd", "4i", 0.3319, 0, 0.3896]], "relaxed_in": "r²SCAN", "starting_structure": "a calculated one from the Alexandria database"}, "values": {"filled_shells": {"Ti 3d": {"electrons_per_atom": 2.8, "centre_eV": -2.3, "lower_mark_eV": -4.6, "upper_mark_eV": -0.3}, "Ni 3d": {"electrons_per_atom": 8.8, "centre_eV": -1.95, "lower_mark_eV": -3.4, "upper_mark_eV": -0.8}, "Pd 4d": {"electrons_per_atom": 9.3, "centre_eV": -3.45, "lower_mark_eV": -4.9, "upper_mark_eV": -1.5}}, "states_at_the_fermi_level_per_eV_per_atom": 0.54, "mean_states_per_eV_per_atom_in_ranges_from_the_fermi_level": {"−1.5 to 0 eV": 1.32, "−0.3 to 0 eV": 0.64, "0 to 0.3 eV": 0.53, "0 to 1.5 eV": 0.66}, "shares_at_the_fermi_level_percent": {"Ti 3d": 48, "Ni 3d": 20, "Pd 4d": 7, "the rest": 24}, "states_at_the_fermi_level_per_eV_per_atom_of_its_element": {"Ti 3d": 0.78, "Ni 3d": 0.33, "Pd 4d": 0.12}}, "ground_state": {"method": "r²SCAN", "program": "our DFT code", "energy_above_hull_meV_per_atom": 25, "magnetic_order": "none"}, "notes_on_the_results": {"notes": ["Within 1.5 eV of the Fermi level the density of states, per eV and atom and averaged over about 0.1 eV, is highest (2.17) at −1.20 eV. Within 1.5 eV of the Fermi level it is lowest (0.40) at +0.65 eV."]}, "run_times": {"this_property": ["Our DFT code, r²SCAN single point with density of states (6 atoms, 1,014 k-points, 5,819-point k-mesh for the density of states): 40 s on 16 vCPUs (AMD EPYC)."]}}